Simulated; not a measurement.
{"formula": "Nb7As4", "space_group": "C2/m", "property": "electric field gradients and quadrupole couplings", "method": {"name": "r²SCAN", "program": "dft", "known_error": "In our tests on 74 crystals, 83 quadrupole couplings of various elements lay typically 10% from the measured ones, and within 25% four times in five, though small ones can be far off."}, "notes": ["The gradients are for atoms at rest. Vzz is the tensor's principal value of largest size. A coupling is the size of eQVzz/h, for the isotope's tabulated quadrupole moment Q (Stone, IAEA, INDC(NDS)-0833, 2021). A site's number counts its element's sites in the structure's order."], "caution": "Some of these results are doubtful; see the notes after them.", "structure": {"cell": {"a": 15.432, "b": 3.534, "c": 14.225, "beta": 104.82}, "sites": [["Nb", "2a", 0, 0, 0], ["Nb", "2d", 0, 0.5, 0.5], ["Nb", "4i", 0.0001, 0, 0.6616], ["Nb", "4i", 0.1789, 0, 0.5453], ["Nb", "4i", 0.1952, 0, 0.309], ["Nb", "4i", 0.2111, 0, 0.799], ["Nb", "4i", 0.334, 0, 0.0292], ["Nb", "4i", 0.4302, 0, 0.8267], ["As", "4i", 0.0637, 0, 0.848], ["As", "4i", 0.1736, 0, 0.1096], ["As", "4i", 0.3712, 0, 0.334], ["As", "4i", 0.3708, 0, 0.5984]], "relaxed_in": "r²SCAN", "starting_structure": "a calculated one from the Materials Project"}, "values": {"sites": {"Nb1": {"Vzz_1e21_V_per_m2": 5.13, "asymmetry": 0.39, "isotope": "93Nb", "quadrupole_coupling_size_MHz": 39.7, "highest_NQR_line_MHz": 6.53}, "Nb2": {"Vzz_1e21_V_per_m2": 6.47, "asymmetry": 0.79, "isotope": "93Nb", "quadrupole_coupling_size_MHz": 50.0, "highest_NQR_line_MHz": 7.9}, "Nb3": {"Vzz_1e21_V_per_m2": -4.95, "asymmetry": 0.25, "isotope": "93Nb", "quadrupole_coupling_size_MHz": 38.3, "highest_NQR_line_MHz": 6.35}, "Nb4": {"Vzz_1e21_V_per_m2": 2.4, "asymmetry": 0.86, "isotope": "93Nb", "quadrupole_coupling_size_MHz": 18.5, "highest_NQR_line_MHz": 2.9}, "Nb5": {"Vzz_1e21_V_per_m2": 4.34, "asymmetry": 0.55, "isotope": "93Nb", "quadrupole_coupling_size_MHz": 33.6, "highest_NQR_line_MHz": 5.45}, "Nb6": {"Vzz_1e21_V_per_m2": -6.58, "asymmetry": 0.02, "isotope": "93Nb", "quadrupole_coupling_size_MHz": 50.9, "highest_NQR_line_MHz": 8.48}, "Nb7": {"Vzz_1e21_V_per_m2": -2.57, "asymmetry": 0.29, "isotope": "93Nb", "quadrupole_coupling_size_MHz": 19.9, "highest_NQR_line_MHz": 3.29}, "Nb8": {"Vzz_1e21_V_per_m2": -4.51, "asymmetry": 0.39, "isotope": "93Nb", "quadrupole_coupling_size_MHz": 34.9, "highest_NQR_line_MHz": 5.74}, "As1": {"Vzz_1e21_V_per_m2": -3.64, "asymmetry": 0.74, "Vzz_axis": "towards a neighbouring Nb", "isotope": "75As", "quadrupole_coupling_size_MHz": 27.4, "highest_NQR_line_MHz": 14.9}, "As2": {"Vzz_1e21_V_per_m2": 5.92, "asymmetry": 0.78, "Vzz_axis": "at 79° to its shortest bond (to Nb)", "isotope": "75As", "quadrupole_coupling_size_MHz": 44.5, "highest_NQR_line_MHz": 24.4}, "As3": {"Vzz_1e21_V_per_m2": 1.12, "asymmetry": 0.52, "Vzz_axis": "at 59° to its shortest bond (to Nb)", "isotope": "75As", "quadrupole_coupling_size_MHz": 8.45, "highest_NQR_line_MHz": 4.41}, "As4": {"Vzz_1e21_V_per_m2": 5.69, "asymmetry": 0.98, "isotope": "75As", "quadrupole_coupling_size_MHz": 42.8, "highest_NQR_line_MHz": 24.6}}}, "ground_state": {"method": "r²SCAN", "program": "dft", "energy_above_hull_meV_per_atom": 8, "magnetic_order": "none"}, "notes_on_the_results": {"notes": ["By Löwdin's projections, As1's p orbital along the axis of Vzz holds 1.23 electrons, and the two across it 1.22 each on average; As2's p orbital along the axis of Vzz holds 1.19 electrons, and the two across it 1.22 each on average; As4's p orbital along the axis of Vzz holds 1.19 electrons, and the two across it 1.21 each on average. These counts move charge from anions to cations, so they compare only between sites with like neighbours, and to about 0.03 electron. In our tests an imbalance of under 0.2 electron followed the gradient poorly.", "At Nb1, Nb2, Nb3, Nb4, Nb5, Nb6, Nb7 and Nb8, a coarser mesh of k-points may change the gradient by up to a quarter, or by 0.04 × 10²¹ V/m² where it is small.", "Where the asymmetry is near 1, Vzz's sign and axis say little."]}, "run_times": {"this_property": ["r²SCAN single point with electric field gradients, 2 runs (22 atoms): 40 s (300 k-points) and 56 s (540 k-points) on 16 vCPUs (AMD EPYC).", "r²SCAN single point (22 atoms, 300 k-points): 65 s on 16 vCPUs (AMD EPYC).", "Together these used 43 vCPU-minutes."]}}